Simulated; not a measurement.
{"material": "amorphous SiO₂/largely crystalline HfO₂ with an oxide layer of 50% Ca and 50% Sn", "family": "dipole layers between amorphous silica and largely crystalline hafnia", "design": {"dopant": "Sn", "codopant": "Ca", "share": 50}, "added_cations_1e14_per_cm2": {"Ca": 3.63, "Sn": 3.63}, "method": "Learned potentials made this structure. NEP89 quenched the two films, and PET-MAD relaxed them, and then, with every mass set to 25 u, melted the middle of the stack at 5000 K, held it at 3200 K for 4.5 ps, cooled it to 1400 K in 9 ps and then to 100 K, and relaxed it. r²SCAN at 500 eV (PAW, Γ point, dipole correction) then relaxed it for up to 12 steps, towards 0.12 eV/Å. Atoms tagged 0 stayed where the potentials put them, and those tagged 2 moved as one body. The undoped stacks' and crystalline oxides' values were calculated beforehand in the DFT code, with the same PAW files. A threshold shift is the vacuum step of a blank, which is the same stack with a layer of HfO₂, less this stack's.", "check_against_measurements": "This method missed its check: for six elements, differences between mean shifts were 0.32 V off, where 0.25 was allowed and predicting no change gives 0.44. That supports a large change's direction, and not its size. The other quantities are unchecked. No measured shift was compared for Ca. No measured shift was compared for Sn.", "limits": "There is no silicon channel, gate metal or fixed charge, and the layer was put at the interface by hand. The potentials have no explicit long-range electrostatics. PET-MAD's energies favour large dipoles more than r²SCAN's do, so it probably exaggerates differences between layers. The slab's free faces can set its gap. The melt's height is fixed by an assumed volume for each oxide, which the added thickness mostly repeats.", "note": "This is one small glass. Its step scatters from glass to glass by 0.6 to 1.2 V, depending on the layer, so only the mean of many is a prediction. A state's shares are as the DFT code divides it among the atoms, and another division would give other shares.", "zero_of_the_shifts": "The blank only adds HfO₂ to HfO₂, which should shift nothing, yet its vacuum step lies 0.26 ± 0.05 V from that of the stack with no layer, for an unknown cause. So the zero of these shifts is unsure by about that much, and those from the blank were mostly more negative than the measured ones.", "threshold_shift_of_all_cells_V": {"mean": -0.522, "standard_error": 0.074, "cells": 123, "mean_from_the_stack_with_no_layer": -0.273}, "r2SCAN": {"vacuum_step_hafnia_less_silica_eV": -0.324, "slab_gap_eV": 2.411, "highest_filled_state_shares": {"O": 0.96, "Si": 0.0, "Hf": 0.04, "Sn": 0.0, "Ca": 0.0}, "lowest_empty_state_shares": {"O": 0.56, "Si": 0.04, "Hf": 0.08, "Sn": 0.31, "Ca": 0.01}, "threshold_shift_V": -1.582, "largest_force_left_eV_per_angstrom": 0.055, "dopants": {"Ca": {"effective_coordination_number": 5.01, "oxygen_bond_angstrom": 2.324, "share_of_its_oxygens_on_Si": 0.76, "share_of_its_oxygens_on_Hf": 0.43}, "Sn": {"effective_coordination_number": 5.46, "oxygen_bond_angstrom": 2.044, "share_of_its_oxygens_on_Si": 0.32, "share_of_its_oxygens_on_Hf": 0.68}}, "Si_O_Si_bridges": 40, "oxygens_on_one_Si": 16, "O_O_bonds": 0}, "structure_from_the_learned_potentials": {"cell_angstrom": [10.5, 10.5, 29.0], "elements": "O O O O O Si O Si O O O O Si O Si O Si O Si O O O O Si O Si Si Si O Si O O O Si O Si Si O Si Si O O Si O O Si O Si O O O O O O O Si Si O O O O Si O O O O O O Si O O Si O Hf O O O O Hf Hf O O Hf O O Hf O O Hf O Hf O O O O O Hf O Hf O O O O O O O Hf O O O Hf Hf Hf O O Hf O Hf Hf O O O Hf Hf Hf O O O O O O Hf Hf Hf O O Hf O O O O O O Hf O O O O O Sn O O O Ca Sn Ca O O O O Ca Ca Sn Sn", "tags": "00010111010101100110000000010110111000000010110111001100010111111011110112222121121122112121222212112222122121122112121222111122211211121111121211111111111111111111", "positions_angstrom": [[1.98, 3.914, 7.869], [7.871, 2.614, 7.987], [5.545, 5.747, 6.491], [4.764, 7.908, 9.99], [4.013, 0.08, 5.911], [1.445, 2.261, 12.702], [4.012, 5.417, 10.489], [9.863, 6.361, 10.832], [9.98, 6.447, 5.11], [0.029, 1.359, 12.463], [4.756, 4.007, 8.259], [7.833, 8.709, 12.412], [0.583, 4.335, 8.599], [7.048, 9.349, 9.982], [3.088, 10.13, 12.182], [0.914, 9.46, 8.849], [7.845, 2.907, 6.372], [10.477, 0.247, 16.309], [2.039, 0.011, 9.427], [8.814, 4.104, 5.851], [8.344, 1.584, 5.537], [6.611, 7.559, 8.168], [1.002, 4.284, 5.456], [5.262, 9.753, 6.527], [1.362, 9.98, 6.335], [8.335, 0.04, 6.059], [10.143, 5.045, 5.95], [10.19, 0.72, 10.992], [5.351, 8.254, 5.904], [7.511, 4.531, 11.189], [1.44, 2.924, 14.195], [2.798, 0.661, 8.163], [8.668, 5.561, 11.582], [8.322, 8.817, 10.836], [2.774, 1.188, 12.625], [9.176, 7.733, 5.748], [5.084, 4.227, 6.689], [10.095, 8.07, 7.045], [2.203, 3.553, 6.281], [0.196, 9.522, 7.4], [6.27, 3.27, 6.121], [4.989, 9.603, 8.114], [6.109, 4.332, 13.936], [9.394, 0.018, 7.314], [8.977, 1.077, 9.986], [5.001, 4.21, 9.842], [2.123, 1.965, 5.976], [4.53, 6.835, 11.165], [9.694, 9.683, 11.231], [4.897, 2.846, 10.603], [6.756, 10.362, 6.398], [8.835, 9.25, 5.13], [3.325, 7.316, 12.108], [8.99, 7.538, 10.078], [10.26, 2.956, 8.772], [2.582, 0.539, 6.564], [6.294, 7.138, 6.621], [3.071, 9.982, 10.556], [7.734, 7.048, 5.94], [5.881, 6.83, 12.061], [8.308, 3.328, 10.522], [9.73, 0.702, 17.725], [6.44, 4.997, 10.075], [0.294, 6.97, 11.965], [1.071, 1.011, 10.225], [10.331, 5.324, 7.552], [1.684, 3.344, 11.604], [0.386, 5.339, 9.941], [8.808, 2.505, 9.271], [10.252, 2.211, 18.011], [3.7, 4.014, 5.873], [5.859, 8.639, 9.094], [2.629, 8.21, 17.816], [1.802, 7.234, 22.363], [5.299, 0.551, 23.89], [0.051, 0.864, 22.064], [5.298, 3.358, 23.828], [8.157, 0.479, 17.499], [8.802, 1.984, 22.358], [7.116, 9.341, 16.954], [0.746, 8.005, 15.074], [1.799, 0.551, 23.886], [4.779, 4.657, 18.311], [2.786, 9.402, 15.51], [5.303, 8.611, 23.837], [5.303, 7.235, 22.367], [0.209, 7.526, 17.833], [1.714, 7.597, 20.215], [3.552, 9.9, 23.462], [8.902, 7.235, 20.293], [0.053, 9.902, 23.46], [0.773, 4.971, 19.254], [3.551, 0.865, 22.07], [8.802, 5.799, 23.888], [5.297, 5.797, 23.89], [7.056, 8.643, 21.885], [1.059, 9.072, 16.666], [0.051, 6.117, 22.068], [5.363, 2.288, 16.392], [4.442, 5.097, 16.237], [1.8, 5.798, 23.884], [3.551, 6.118, 22.068], [1.798, 3.358, 23.823], [7.051, 6.119, 22.075], [2.518, 0.583, 17.688], [3.545, 3.388, 21.873], [0.049, 4.647, 23.453], [5.486, 7.356, 20.192], [0.051, 8.638, 21.882], [8.502, 4.574, 19.503], [10.399, 8.331, 19.711], [3.548, 4.648, 23.454], [5.3, 1.984, 22.361], [6.391, 3.17, 17.839], [5.91, 4.795, 19.916], [7.053, 9.901, 23.466], [7.063, 8.476, 15.111], [1.8, 1.983, 22.354], [7.238, 6.404, 19.446], [1.805, 8.609, 23.832], [8.8, 3.36, 23.827], [0.046, 3.389, 21.87], [2.63, 7.812, 14.044], [3.442, 1.445, 19.466], [1.645, 6.021, 17.948], [6.32, 2.934, 14.783], [7.05, 3.392, 21.875], [7.052, 0.869, 22.077], [8.803, 8.61, 23.84], [7.794, 8.048, 18.166], [5.304, 8.292, 17.211], [7.05, 4.649, 23.459], [7.063, 3.084, 19.767], [3.682, 8.025, 19.726], [1.77, 4.601, 16.585], [8.806, 0.552, 23.888], [10.324, 3.34, 19.751], [1.702, 2.125, 20.172], [4.139, 9.933, 19.248], [4.648, 9.87, 12.736], [3.457, 6.039, 18.852], [3.56, 8.642, 21.88], [5.301, 1.969, 20.21], [8.803, 7.237, 22.368], [6.839, 3.942, 12.537], [3.851, 2.857, 18.084], [1.879, 9.307, 12.875], [6.395, 5.878, 17.668], [6.743, 5.645, 14.602], [2.958, 4.296, 14.929], [5.546, 0.321, 16.622], [4.509, 4.318, 13.532], [4.619, 7.608, 14.552], [10.104, 8.662, 13.273], [5.736, 6.674, 15.971], [4.867, 2.167, 12.572], [2.199, 5.888, 14.079], [3.643, 2.457, 15.463], [8.752, 2.066, 20.248], [10.365, 10.077, 18.757], [1.996, 5.423, 11.783], [1.504, 2.176, 16.422], [3.9, 9.735, 17.133], [6.043, 8.38, 13.294]]}, "structure_after_r2SCAN": {"cell_angstrom": [10.5, 10.5, 29.0], "elements": "O O O O O Si O Si O O O O Si O Si O Si O Si O O O O Si O Si Si Si O Si O O O Si O Si Si O Si Si O O Si O O Si O Si O O O O O O O Si Si O O O O Si O O O O O O Si O O Si O Hf O O O O Hf Hf O O Hf O O Hf O O Hf O Hf O O O O O Hf O Hf O O O O O O O Hf O O O Hf Hf Hf O O Hf O Hf Hf O O O Hf Hf Hf O O O O O O Hf Hf Hf O O Hf O O O O O O Hf O O O O O Sn O O O Ca Sn Ca O O O O Ca Ca Sn Sn", "tags": "00010111010101100110000000010110111000000010110111001100010111111011110112222121121122112121222212112222122121122112121222111122211211121111121211111111111111111111", "positions_angstrom": [[1.98, 3.914, 7.869], [7.871, 2.614, 7.987], [5.545, 5.747, 6.491], [4.731, 7.795, 9.961], [4.013, 0.08, 5.911], [1.41, 2.039, 12.748], [4.016, 5.3, 10.492], [9.813, 6.233, 10.932], [9.98, 6.447, 5.11], [-0.016, 1.172, 12.47], [4.756, 4.007, 8.259], [7.762, 8.611, 12.505], [0.583, 4.335, 8.599], [6.988, 9.266, 10.058], [3.056, 9.907, 12.224], [0.914, 9.46, 8.849], [7.845, 2.907, 6.372], [10.418, -0.272, 16.311], [2.061, -0.026, 9.442], [8.814, 4.104, 5.851], [8.344, 1.584, 5.537], [6.611, 7.559, 8.168], [1.002, 4.284, 5.456], [5.262, 9.753, 6.527], [1.362, 9.98, 6.335], [8.335, 0.04, 6.059], [10.143, 5.045, 5.95], [10.17, 0.587, 10.973], [5.351, 8.254, 5.904], [7.509, 4.325, 11.264], [1.397, 2.589, 14.275], [2.798, 0.661, 8.163], [8.656, 5.365, 11.67], [8.241, 8.693, 10.926], [2.74, 0.975, 12.63], [9.176, 7.733, 5.748], [5.084, 4.227, 6.689], [10.095, 8.07, 7.045], [2.203, 3.553, 6.281], [0.196, 9.522, 7.4], [6.27, 3.27, 6.121], [4.989, 9.603, 8.114], [6.088, 3.913, 14.002], [9.394, 0.018, 7.314], [9.029, 0.962, 9.889], [4.998, 4.096, 9.853], [2.123, 1.965, 5.976], [4.516, 6.726, 11.153], [9.616, 9.573, 11.246], [4.841, 2.701, 10.545], [6.756, 10.362, 6.398], [8.835, 9.25, 5.13], [3.298, 7.16, 12.104], [8.892, 7.389, 10.201], [10.26, 2.956, 8.772], [2.582, 0.539, 6.564], [6.294, 7.138, 6.621], [3.046, 9.852, 10.573], [7.734, 7.048, 5.94], [5.866, 6.703, 12.05], [8.321, 3.152, 10.559], [9.698, 0.158, 17.744], [6.453, 4.822, 10.148], [0.261, 6.84, 12.052], [1.081, 0.938, 10.269], [10.331, 5.324, 7.552], [1.648, 3.185, 11.715], [0.355, 5.278, 9.971], [8.831, 2.426, 9.253], [10.234, 1.65, 18.06], [3.7, 4.014, 5.873], [5.819, 8.599, 9.11], [2.557, 7.663, 17.877], [1.721, 6.535, 22.419], [5.219, -0.148, 23.946], [-0.029, 0.165, 22.12], [5.218, 2.659, 23.884], [8.109, -0.015, 17.573], [8.722, 1.285, 22.414], [7.06, 8.849, 17.084], [0.673, 7.625, 15.053], [1.719, -0.148, 23.942], [4.731, 4.127, 18.335], [2.723, 8.916, 15.615], [5.222, 7.912, 23.892], [5.222, 6.536, 22.423], [0.132, 6.951, 17.882], [1.609, 6.958, 20.238], [3.472, 9.2, 23.518], [8.859, 6.576, 20.342], [-0.027, 9.202, 23.516], [0.728, 4.315, 19.309], [3.47, 0.166, 22.126], [8.721, 5.099, 23.944], [5.216, 5.098, 23.946], [6.975, 7.944, 21.941], [0.967, 8.53, 16.753], [-0.029, 5.418, 22.124], [5.315, 1.769, 16.397], [4.374, 4.675, 16.278], [1.719, 5.098, 23.94], [3.47, 5.419, 22.124], [1.717, 2.659, 23.879], [6.97, 5.42, 22.131], [2.464, 0.079, 17.745], [3.464, 2.688, 21.929], [-0.032, 3.948, 23.508], [5.403, 6.734, 20.246], [-0.03, 7.939, 21.938], [8.429, 3.945, 19.579], [10.296, 7.743, 19.764], [3.467, 3.949, 23.51], [5.22, 1.284, 22.417], [6.318, 2.625, 17.86], [5.841, 4.189, 19.953], [6.972, 9.202, 23.522], [7.04, 8.11, 15.192], [1.72, 1.284, 22.41], [7.167, 5.81, 19.511], [1.724, 7.91, 23.888], [8.72, 2.66, 23.883], [-0.034, 2.69, 21.926], [2.569, 7.495, 14.075], [3.373, 0.902, 19.515], [1.566, 5.473, 18.072], [6.292, 2.489, 14.798], [6.969, 2.693, 21.931], [6.971, 0.17, 22.132], [8.722, 7.911, 23.896], [7.737, 7.535, 18.273], [5.246, 7.778, 17.305], [6.969, 3.949, 23.515], [6.984, 2.462, 19.812], [3.606, 7.436, 19.8], [1.736, 4.166, 16.62], [8.726, -0.147, 23.943], [10.237, 2.72, 19.831], [1.617, 1.473, 20.244], [4.037, 9.364, 19.347], [4.621, 9.654, 12.784], [3.4, 5.48, 18.915], [3.48, 7.942, 21.936], [5.25, 1.336, 20.258], [8.722, 6.538, 22.424], [6.831, 3.649, 12.57], [3.789, 2.334, 18.14], [1.867, 9.093, 12.948], [6.348, 5.36, 17.71], [6.701, 5.238, 14.67], [2.913, 3.913, 14.955], [5.462, -0.192, 16.703], [4.498, 3.908, 13.577], [4.59, 7.255, 14.594], [10.091, 8.587, 13.357], [5.662, 6.224, 16.028], [4.875, 1.86, 12.462], [2.258, 5.548, 14.074], [3.608, 2.065, 15.512], [8.668, 1.416, 20.292], [10.322, 9.474, 18.724], [1.982, 5.254, 11.78], [1.491, 1.731, 16.482], [3.829, 9.206, 17.241], [5.999, 8.138, 13.405]]}, "run_times": ["melt and quench of 2 cells with the learned potential PET-MAD, 64 runs (164 atoms): 2,916 to 5,098 s each on 4 vCPUs (AMD EPYC, Intel Xeon).", "r²SCAN relaxation, 128 runs (164 atoms): 119 to 1,020 s each on 16 vCPUs (AMD EPYC, Intel Xeon).", "HSE06 single point, 2 runs (164 atoms): 821 to 843 s each on 16 vCPUs (Intel Xeon)."]}